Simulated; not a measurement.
{"formula": "GeAs2Te4", "space_group": "R-3m", "property": "infrared spectrum", "method": {"name": "r²SCAN+rVV10, from the harmonic vibrations at Γ and the Born charges, with the response to a field in r²SCAN", "program": "dft", "known_error": "In our tests of r²SCAN on 200 measured infrared and Raman lines of 41 crystals, half of the frequencies were within 1.6% and nine in ten within 7%, soft ones worst, but no intensity was compared with a measurement."}, "notes": ["By symmetry, the optical modes are 3A1g + 3Eg, seen in Raman spectra alone; and 3A2u + 3Eu, seen in infrared spectra alone.", "The lines are at their harmonic, transverse frequencies, and a negative one is imaginary. Stability away from Γ wasn't calculated. Only some are described one by one, mostly the strongest. Intensities are areas, averaged over directions and for a mole of the formula as it's written. A relative one has the largest as 100, and is null where symmetry forbids the line. Brackets give the direction of the field that is absorbed. Only the main shares of the kinetic energy are given. A line with no motion named may still stretch bonds.", "The remaining notes are on the crystal's structure and ground state.", "The ground state's two gaps alone don't show whether spin–orbit coupling has inverted the bands.", "With spin–orbit coupling a gap in r²SCAN+rVV10 is usually too narrow, unless the bands are inverted, so it needn't be nearer the real one than the gap without."], "caution": "Some of these results are doubtful; see the notes after them.", "values": {"infrared_active_lines": 6, "strongest_line_cm-1": null}, "structure": {"cell": {"a": 4.094, "c": 39.771}, "sites": [["Ge", "3a", 0, 0, 0], ["As", "6c", 0, 0, 0.4237], ["Te", "6c", 0, 0, 0.1295], ["Te", "6c", 0, 0, 0.2896]], "relaxed_in": "r²SCAN+rVV10", "starting_structure": "a calculated one from the Materials Project"}, "ground_state": {"method": "r²SCAN+rVV10", "program": "dft", "energy_above_hull_meV_per_atom": 22, "magnetic_order": "none"}, "notes_on_the_results": {"notes": ["In r²SCAN+rVV10 the gap is only 0.25 eV, under the 0.3 eV that we ask of an infrared spectrum. So the spectrum's numbers are only as calculated, and the instability is unsure too. None but the number of lines counts as a value.", "The mode at 64i cm⁻¹ would give the strongest line if its frequency were real.", "The Born charges, as means over directions and each element's atoms, are 7.92 for Ge, 9.88 for As and −6.92 for Te.", "An imaginary frequency means that in r²SCAN+rVV10 the crystal would distort along that vibration. Moving the atoms along the vibration at 64i cm⁻¹ would lower the space group to Cm or C2, or further, depending on how its components are combined.", "Spin–orbit coupling more than halves the gap in r²SCAN+rVV10, so these values, which leave it out, may be far off.", "The remaining notes are on the crystal's structure and ground state.", "In r²SCAN+rVV10, a gap as narrow as this crystal's is often half the real one, or less."]}, "run_times": {"this_property": ["r²SCAN+rVV10 finite-difference Γ-point phonons with their ground state (7 atoms, 256 k-points): 2.5 min on 16 vCPUs (AMD EPYC).", "r²SCAN DFPT permittivity and Born charges with their ground state, 2 runs (7 atoms, 8,064-point k-mesh for the field's response in a reduced basis): 33 min (968 k-points) and 47 min (256 k-points) on 32 vCPUs.", "Together these used 43 vCPU-hours."]}}